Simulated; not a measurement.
{"formula": "Ba2OIF", "space_group": "Cmme", "property": "orbital make-up of the electronic states", "method": {"name": "r²SCAN+rVV10, with Löwdin's projections of the states", "program": "our DFT code", "known_error": "In our tests on 61 crystals, our DFT code and VASP agreed within 0.05 eV on a centre and 1 point on a share nine times in ten, but another choice of orbitals often changes a share by 10 to 60% of itself, and typically moves a centre by 0.1 eV, or by 0.3 for an early metal's d and 0.7 for a metal's p."}, "notes": ["Our DFT code projects the states on free atoms' orbitals, made orthogonal by Löwdin's method, and our own script averages over energy, so counts and shares are approximate.", "A shell's centre is the mean energy of the middle 80% of its filled states, over all its element's atoms, and its marks are the means around their 10% and 90% points. Its count includes its share of the bonds, so a formally empty shell has one too.", "What a shell has below the lowest energy that is counted, as in the 2s bands of N, O and F, is left out, so its count can be short.", "Energies are from the valence-band top, and states are counted down to −12 eV, or −17 for Ba 5p. A shell may have gaps between its marks, so its centre is a mean and needn't be a level. Weight in a distant band can pull a mark far out, and the centre too.", "The shares of the highest filled and the lowest empty state are means over any states that are degenerate with them. Those within 0.3 eV can differ, since a flatter band nearby can outweigh that state.", "The empty d shell of Ba is projected on for the shares, and not for the counts.", "The d shell of Ba is wide enough to take in part of the neighbours' states, so its weight in the filled states can be too high.", "These states are calculated without spin–orbit coupling, which would split Ba 5p and I 5p.", "The remaining notes are on the crystal's structure and ground state.", "The gap in r²SCAN+rVV10 is typically 20 to 30% too narrow, by our tests."], "caution": "Some of these results are doubtful; see the notes after them.", "structure": {"cell": {"a": 6.297, "b": 14.057, "c": 6.308}, "sites": [["Ba", "8m", 0, 0.0895, 0.2281], ["O", "4a", 0.25, 0, 0], ["I", "4g", 0, 0.25, 0.7464], ["F", "4b", 0.25, 0, 0.5]], "relaxed_in": "r²SCAN+rVV10", "starting_structure": "a calculated one, made by putting other elements into a structure from the Materials Project or the Crystallography Open Database and relaxing it with the learned potential PET-OMat"}, "values": {"filled_shells": {"Ba 5p": {"electrons_per_atom": 5.9, "centre_eV": -10.7, "lower_mark_eV": -11.2, "upper_mark_eV": -9.5}, "O 2p": {"electrons_per_atom": 5.5, "centre_eV": -0.36, "lower_mark_eV": -1.9, "upper_mark_eV": -0.1}, "I 5p": {"electrons_per_atom": 5.7, "centre_eV": -1.75, "lower_mark_eV": -2.3, "upper_mark_eV": -1.1}, "F 2p": {"electrons_per_atom": 5.8, "centre_eV": -3.63, "lower_mark_eV": -4.0, "upper_mark_eV": -3.5}}, "shares_within_0.3_eV_of_the_valence_band_top_percent": {"O 2p": 78, "Ba 5d": 9, "I 5p": 6, "F 2p": 1, "the rest": 6}, "shares_within_0.3_eV_of_the_conduction_band_bottom_percent": {"Ba 5d": 44, "O 2p": 2, "I 5p": 1, "F 2p": 1, "the rest": 52}, "shares_of_the_highest_filled_state_percent": {"O 2p": 84, "I 5p": 6, "Ba 5d": 5, "F 2p": 1, "the rest": 4}, "shares_of_the_lowest_empty_state_percent": {"Ba 5d": 44, "O 2p": 4, "F 2p": 1, "the rest": 51}}, "ground_state": {"method": "r²SCAN+rVV10", "program": "our DFT code", "energy_above_hull_meV_per_atom": 0, "magnetic_order": "none"}, "notes_on_the_results": {"notes": ["The highest energy at which Ba 5p holds most of the states is −9.71 eV, and the next band begins 5.80 eV above that.", "The rest of the states lies in shells that aren't named, such as most elements' outer s, or in no orbital, as between the atoms. At the conduction-band bottom it is so large that the named shells are a poor description. Most metals' empty p shells aren't projected on, so their neighbours' counts and shares take in part of that weight."]}, "run_times": {"this_property": ["Our DFT code, r²SCAN+rVV10 single point with density of states, 2 runs (10 atoms, 100 k-points, 900-point k-mesh for the density of states): 21 to 23 s each on 16 vCPUs (AMD EPYC).", "Of these, the runs added for the analysis of the shells (methods run: r²SCAN+rVV10) used 6.1 vCPU-minutes.", "Of these, the runs added for the analysis of the band edges (methods run: r²SCAN+rVV10) used 5.6 vCPU-minutes.", "A calculation may also rest on runs that weren't added for it."]}}